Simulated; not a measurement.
{"formula": "ZnO", "space_group": "P6_3mc", "property": "sound speeds, the Debye temperature, and rough estimates of the thermal conductivity", "method": {"name": "Christoffel's equation for sound, starting from the crystal as relaxed in r²SCAN", "program": "dft", "run_in": "r²SCAN", "by_quantity": ["Debye temperature, longitudinal speed of sound, transverse speed of sound: r²SCAN, from the elastic constants"], "in_general": "The elastic constants, from strained cells in the ground state's own method, give the speeds and the Debye temperature. Cahill's model gives the conductivity of a glass, and Slack's formula a rough one for the crystal, with no scattering calculated and the anharmonicity guessed from Poisson's ratio. In our test on 51 measured crystals, with r²SCAN's elastic constants, Slack's was typically off by a factor of 2.6, either way. The ground state's own program gives the stresses. Our own scripts fit the elastic constants to them, and apply the published formulas."}, "structure": {"cell": {"a": 3.236, "c": 5.21}, "sites": [["Zn", "2b", "1/3", "2/3", 0], ["O", "2b", "1/3", "2/3", 0.3798]], "relaxed_in": "r²SCAN", "starting_structure": "a measured one from the Crystallography Open Database"}, "values": {"longitudinal_sound_speed_of_a_polycrystal_in_km/s": 6.0, "shear_sound_speed_of_a_polycrystal_in_km/s": 2.71, "Debye_mean_of_the_sound_speeds_in_km/s": 3.05, "highest_sound_speed_in_any_direction_in_km/s": 6.21, "lowest_sound_speed_in_any_direction_in_km/s": 2.58, "acoustic_impedance_of_a_polycrystal_in_MRayl": 34.3, "Debye_temperature_from_the_elastic_constants_in_K": 399, "least_lattice_thermal_conductivity_at_300_K_by_Cahill's_model_in_W/(m_K)": 1.04, "lattice_thermal_conductivity_at_300_K_by_Slack's_formula_in_W/(m_K)": 4.3}, "notes_on_the_results": {"notes": ["Sound, from the elastic constants by the DFT code's r²SCAN: in a polycrystal 6.00 km/s lengthwise and 2.71 in shear, from a bulk modulus of 150 GPa, a shear modulus of 42.1 GPa and a density of 5.72 g/cm³. Its acoustic impedance is 34.3 MRayl.", "The three waves' speeds in km/s are 6.06, 2.67 and 2.58 along a; 6.21, 2.58 and 2.58 along c. Over all directions they range from 2.58 to 6.21.", "Debye temperature: 399 K, from a mean speed of 3.05 km/s, which is over the single crystal's directions and weights the slowest waves most.", "Cahill's model gives 1.04 W/(m K) at 300 K for the conductivity that its lattice would have as a glass, which is roughly the least that it could have.", "Slack's formula gives 4.3 W/(m K) at 300 K, for 4 atoms in the primitive cell and a Grüneisen parameter of 2.33, which is only guessed from Poisson's ratio, 0.37. No scattering of phonons was calculated."]}, "run_times": {"this_calculation": ["r²SCAN relaxation in a fixed cell for the elastic constants, 4 runs (4 atoms, 486 k-points, 4 steps): 27 to 61 s each on 4 vCPUs (Intel Xeon), summing to 2.4 min."]}}